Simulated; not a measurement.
{"formula": "KNa2AcBr6", "space_group": "R3", "property": "effective masses", "method": {"name": "r²SCAN+rVV10 without spin–orbit coupling or phonons, as the bare bands' conductivity masses, averaged over each edge's carriers at 300 K", "program": "The DFT code and BoltzTraP2 26.3.1"}, "notes": ["A carrier's mass is the harmonic mean over directions.", "The distance to the next band is the least at one k-point, among the states within 0.1 eV of the edge.", "Spin–orbit coupling on its heavy atoms can change the masses markedly.", "Coordinates of k are in the reciprocal axes of the conventional cell.", "The remaining notes are on the crystal's structure and ground state.", "The gap of a halide in r²SCAN+rVV10 is typically 25 to 35% too narrow, by our tests.", "With spin–orbit coupling a gap in r²SCAN+rVV10 is usually too narrow, so it needn't be nearer the real one than the gap without."], "caution": "Some of these results are doubtful; see the notes after them.", "structure": {"cell": {"a": 7.643, "c": 20.312}, "sites": [["K", "3a", 0, 0, 0], ["Na", "3a", 0, 0, 0.2043], ["Na", "3a", 0, 0, 0.7113], ["Ac", "3a", 0, 0, 0.5128], ["Br", "9b", 0.0321, 0.3465, 0.7819], ["Br", "9b", 0.0675, 0.7193, 0.2805]], "relaxed_in": "r²SCAN+rVV10", "starting_structure": "a calculated one from the Alexandria database"}, "values": {"electron_mass_mₑ": 0.38, "electron_masses_by_direction_mₑ": {"in the ab plane": 0.38, "along c": 0.4}, "electron_density_of_states_mass_mₑ": 0.38, "effective_density_of_conduction_states_at_300_K_per_cm3": 5.8e+18, "conduction_bottom_at": "Γ", "distance_to_the_next_conduction_band_eV": 0.55, "hole_mass_mₑ": 15, "hole_masses_by_direction_mₑ": {"in the ab plane": 16, "along c": 13}, "hole_density_of_states_mass_mₑ": 17, "effective_density_of_valence_states_at_300_K_per_cm3": 1.8e+21, "valence_top_at": "zone-boundary point k = (0, 0.5, 1)", "distance_to_the_next_valence_band_eV": 0.0}, "ground_state": {"method": "r²SCAN+rVV10", "program": "dft", "energy_above_hull_meV_per_atom": 70, "magnetic_order": "none"}, "notes_on_the_results": {"on_the_method": {"known_error": "We have no test on bands as narrow as its holes', whose masses depend strongly on the functional, and whose real carriers often hop as small polarons, while in our tests the electrons' masses of 12 semiconductors were 8% off HSE06's."}}, "run_times": {"this_property": ["r²SCAN+rVV10 single point with band energies (10 atoms, 3×3×3 k-mesh, bands at 35 k-points): 66 s on 4 vCPUs (Intel Xeon).", "r²SCAN+rVV10 single point with band energies, 4 runs (10 atoms, 3×3×3 k-mesh): from 21 s (bands at 58 k-points) to 1.9 min (bands at 320 k-points) on 16 vCPUs (Intel Xeon), summing to 4.9 min.", "BoltzTraP2, band interpolation and Boltzmann transport (10 atoms, 9 bands, 280 irreducible k-points): 5 s on 4 vCPUs (AMD EPYC).", "Together these used 83 vCPU-minutes."]}}